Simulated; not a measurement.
{"formula": "AlNbO4", "space_group": "Pbcn", "property": "Seebeck coefficient against doping and temperature", "of": {"carriers": "electrons"}, "method": {"name": "Boltzmann equation at a constant relaxation time, on HSE06's bands with spin–orbit coupling, as our own script fitted them to its levels and r²SCAN's", "program": "The DFT code and BoltzTraP2 26.3.1", "known_error": "In our only tests with gaps over 1 eV in r²SCAN, on three oxides and TiCoSb, whose gaps reach 2.2 eV, it fell short of all 14 measured coefficients, typically by a third. Our checks add no k-points between the lines that a note describes, so a value can occasionally be off by several times what they show, above all where many bands cross near an edge, as in a supercell."}, "notes": ["Each mass is that of one parabolic band with as many electrons and the same conductivity or Seebeck coefficient.", "The values without an axis are for grains of all orientations side by side.", "While one sign of carrier conducts, the coefficient depends on how the relaxation time changes with energy, and not on its length. The second set of values has scattering in proportion to the density of states, which in doped crystals missed measurements by more, nearly always falling short, and sometimes had the wrong sign.", "The highest power factor is sought among the dopings of 10¹⁷ to 10²¹ per cm³ that give the coefficient the carriers' own sign, and leave the Fermi level within 0.5 eV of the gap.", "Doping only moves the Fermi level in the static crystal's bands, which is crude at 10²¹ per cm³. Phonon drag and polarons are left out, and whether the crystal can be so doped or so heated isn't calculated.", "The remaining notes are on the crystal's structure and ground state.", "In a wide-gap oxide of Ti, V, Nb, Ta, Mo or W, the gap in r²SCAN is typically 0 to 15% below the measured edge of absorption, by our tests."], "structure": {"cell": {"a": 4.478, "b": 11.299, "c": 4.759}, "sites": [["Al", "4c", 0, 0.0662, 0.25], ["Nb", "4c", 0, 0.3331, 0.25], ["O", "8d", 0.2266, 0.1869, 0.0806], ["O", "8d", 0.2324, 0.0572, 0.5773]], "relaxed_in": "r²SCAN", "starting_structure": "a guess, made by putting other elements into another crystal's structure, and relaxing or resizing it with learned potentials"}, "values": {"net_doping_per_cm3": [1e+18, 1e+19, 1e+20, 1e+21], "seebeck_coefficient_microvolt_per_K": {"300 K": [-610, -412, -222, -71], "600 K": [-700, -501, -305, -126], "900 K": [-755, -557, -360, -173]}, "seebeck_coefficient_with_scattering_by_density_of_states_microvolt_per_K": {"300 K": [-544, -348, -166, -39], "600 K": [-641, -443, -248, -72], "900 K": [-694, -496, -299, -110]}, "seebeck_coefficient_by_axis_microvolt_per_K": {"a": {"300 K": [-618, -420, -230, -77], "600 K": [-711, -513, -317, -140], "900 K": [-769, -571, -374, -187]}, "b": {"300 K": [-610, -413, -220, -75], "600 K": [-700, -502, -306, -131], "900 K": [-757, -559, -362, -176]}, "c": {"300 K": [-605, -408, -219, -66], "600 K": [-692, -494, -298, -114], "900 K": [-746, -547, -350, -162]}}, "conductivity_over_relaxation_time_1e18_per_ohm_m_s": {"300 K": [0.024, 0.24, 2.4, 19], "600 K": [0.02, 0.2, 1.9, 16], "900 K": [0.015, 0.15, 1.4, 12]}, "conductivity_over_relaxation_time_by_axis_1e18_per_ohm_m_s": {"a": {"300 K": [0.02, 0.2, 2.0, 18], "600 K": [0.018, 0.18, 1.7, 15], "900 K": [0.014, 0.14, 1.4, 12]}, "b": {"300 K": [0.014, 0.14, 1.4, 11], "600 K": [0.011, 0.11, 1.1, 9.2], "900 K": [0.0085, 0.084, 0.83, 7.1]}, "c": {"300 K": [0.039, 0.38, 3.7, 30], "600 K": [0.03, 0.3, 2.9, 23], "900 K": [0.021, 0.21, 2.1, 17]}}, "fermi_level_above_the_conduction_band_bottom_eV": {"300 K": [-0.12, -0.06, 0.01, 0.13], "600 K": [-0.3, -0.18, -0.05, 0.1], "900 K": [-0.51, -0.33, -0.15, 0.05]}, "conductivity_mass_in_electron_masses": {"300 K": [1.2, 1.2, 1.2, 1.4], "600 K": [1.4, 1.4, 1.5, 1.8], "900 K": [1.9, 1.9, 2.0, 2.3]}, "seebeck_mass_in_electron_masses": {"300 K": [2.5, 2.5, 2.5, 2.4], "600 K": [2.5, 2.5, 2.5, 2.4], "900 K": [2.5, 2.5, 2.5, 2.5]}, "highest_power_factor_over_relaxation_time_1e10_W_per_m_K2_s": {"300 K": 14, "600 K": 27, "900 K": 37}, "doping_at_that_power_factor_per_cm3": {"300 K": 3e+20, "600 K": 5e+20, "900 K": 1e+21}, "seebeck_coefficient_at_that_power_factor_microvolt_per_K": {"300 K": -144, "600 K": -170, "900 K": -176}, "gap_of_these_bands_eV": 4.24}, "ground_state": {"method": "r²SCAN", "program": "dft", "energy_above_hull_meV_per_atom": 17, "magnetic_order": "none"}, "notes_on_the_results": {"notes": ["The bands are r²SCAN's, corrected by a fit to HSE06's own levels at 38 k-points. Near the edges the fit misses a point that is left out of it by about 4 meV, on average.", "The bands have a gap of 4.24 eV, against a gap of 3.20 eV in r²SCAN with spin–orbit coupling.", "Within 0.3 eV of their bottom, the conduction bands have minima at a point near k = (0, 0, 0.44) (2 valleys), at Γ (one valley, 0.02 eV higher), at a point near k = (0, 0.5, 0.36) (2 valleys, 0.15 eV higher) and at the zone-boundary point k = (0, 0.5, 0.5) (one valley, shared by 2 bands, 0.28 eV higher). Here k is in the reciprocal axes of the conventional cell. Valleys with a barrier of under 15 meV between them count as one. Where two bands cross, the interpolation can make the crossing look like a valley.", "The sums count the calculated bands' states within 1.2 eV of the band edges, with BoltzTraP2's limit on the Fermi function's argument (fd._FD_XMAX) set to 60. For the second set, our script finds the mean squared velocity at each energy in bins of 0.005 meV, on up to eight randomly shifted k-meshes.", "BoltzTraP2 interpolated the bands from 401 k-points that symmetry leaves distinct, and misses further points near the edges by about 3 meV. The crystal's lattice planes lie up to 11.3 Å apart, so each k-point near a band edge was put on a line of 12 across the zone, at right angles to those planes. As a check, the sums were repeated with lines of half as many, and with a Fourier series that is smoother from one line to the next, each time with other random shifts. That changes the given tables of Seebeck coefficients and conductivities by 4% or less, with a coefficient's size taken as at least 86 μV/K and at most 500.", "The remaining notes are on the crystal's structure and ground state.", "The crystal lies 17 meV per atom above another structure of this formula, one from the Materials Project in space group C2/m."]}, "run_times": {"this_property": ["r²SCAN+SOC single point with band energies, 7 runs (24 atoms, 40 k-points): from 11 s (bands at 8 k-points) to 36 s (bands at 65 k-points) on 16 vCPUs (AMD EPYC), summing to 2.8 min.", "Gaussian-process model of a hybrid's correction to the bands, 3 runs: 2 to 3 s each on 4 vCPUs (AMD EPYC), summing to 7 s.", "HSE06+SOC single point with band energies, 3 runs (24 atoms, 18 k-points, light settings): from 95 s (bands at 9 k-points) to 1.9 min (bands at 12 k-points) on 16 vCPUs (AMD EPYC), summing to 5.0 min.", "r²SCAN+SOC single point with band energies, 3 runs (24 atoms, 40 k-points): from 59 s (bands at 71 k-points) to 1.9 min (bands at 72 k-points) on 16 vCPUs (Intel Xeon), summing to 4.1 min.", "BoltzTraP2, band interpolation and Boltzmann transport, 3 runs (24 atoms, 19 bands): from 33 s (250 irreducible k-points) to 34 s (401 irreducible k-points) on 4 vCPUs (Intel Xeon), summing to 1.7 min.", "BoltzTraP2, band interpolation and search for valleys (24 atoms, 19 bands, 192 irreducible k-points): 4 s on 4 vCPUs (Intel Xeon).", "Together these used 3.3 vCPU-hours."]}}